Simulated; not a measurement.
{"formula": "YAu2ZnAl2", "space_group": "P-3m1", "property": "Mössbauer parameters", "of": {"nucleus": "197Au"}, "method": {"name": "r²SCAN", "program": "dft", "known_error": "Those of linear gold(I) were 11 to 38% too small, and those of square-planar gold(III) up to 1.9 mm/s off, most of all where the measured one is near zero."}, "notes": ["Spin–orbit coupling is left out, which can move the gradients at and beside Au. In our tests it moved some heavy elements' by next to nothing, and Bi's in Bi₂Se₃ by over half.", "The line was fitted to shifts from −1.47 to +2.45 mm/s, so one outside that range may be further off."], "structure": {"cell": {"a": 4.36, "c": 6.796}, "sites": [["Y", "1a", 0, 0, 0], ["Au", "2d", "1/3", "2/3", 0.2783], ["Zn", "1b", 0, 0, 0.5], ["Al", "2d", "1/3", "2/3", 0.6869]], "relaxed_in": "r²SCAN", "starting_structure": "a calculated one from the Alexandria database"}, "values": {"sites": {"Au": {"isomer_shift_mm_per_s": null, "quadrupole_splitting_mm_per_s": 1.19, "Vzz_1e21_V_per_m2": 11.2, "asymmetry": 0, "Vzz_axis": "along c (towards a neighbouring Al)"}}}, "ground_state": {"method": "r²SCAN", "program": "dft", "energy_above_hull_meV_per_atom": 76, "magnetic_order": "none"}, "notes_on_the_results": {"notes": ["The parameters are for atoms at rest. Velocities are for the γ ray of 77.3 keV. The splitting has the sign of eQVzz, for the ground level's tabulated quadrupole moment Q of +547 mb (Stone, IAEA, INDC(NDS)-0833, 2021).", "At Au the isomer shift comes out as +5.67 mm/s.", "By Löwdin's projections in the DFT code, Au's d orbitals hold 9.58 electrons, and dxy + dx²−y² − (dxz + dyz)/2 − dz² is −0.04, with z along the axis of Vzz. These counts move charge from anions to cations, so they compare only between sites with like neighbours, and to about 0.03 electron. A positive imbalance makes Vzz more positive, but uneven p orbitals, which aren't counted, often outweigh it.", "The isomer shift is against a source in Pt, from the density at the nucleus by a straight line that is fitted to the measured shifts of 12 sites. It misses those by nearly a fifth of their range, so the shift isn't given as a value."]}, "run_times": {"this_property": ["r²SCAN single point with electric field gradients (6 atoms, 3,600 k-points): 55 s on 4 vCPUs (Intel Xeon).", "r²SCAN single point with electric field gradients on a coarser k-mesh as a check (6 atoms, 2,250 k-points): 35 s on 4 vCPUs (Intel Xeon).", "r²SCAN single point (6 atoms, 972 k-points): 17 s on 4 vCPUs (Intel Xeon).", "Together these used 7.1 vCPU-minutes."]}}